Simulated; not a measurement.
{"molecule": "SnEt4", "what": "The cross section and rate for the ionisation of tetraethyltin by electrons, with its polarisability, in the gas", "formula": "C8H20Sn", "ligands": {"Et": "ethyl"}, "about": "Each species is calculated as one molecule in vacuum, in its lowest form found. Molecules are chosen to fill series, and some have never been made.", "series": ["The ions of MEt4, in the gas", "The ions of SnEt3X, in the gas", "The ions of SnX4, in the gas", "The ions of SnH₄₋ₙEtₙ, in the gas", "The ions of SnMe₄₋ₙEtₙ, in the gas", "The ions of SnEtₙ, in the gas", "The ions of SnEt₄₋ₙClₙ, in the gas"], "method": {"structure": "The lowest form found of the neutral, a singlet, from starts that the learned potential OrbMol-v2 proposed. It was relaxed in ωB97X-D3(BJ), in PySCF.", "cross_section": "The binary-encounter-Bethe (BEB) model of Kim and Rudd (Phys. Rev. A 50, 3954), a formula with no fitted constant, on the binding and kinetic energies of Hartree–Fock orbitals from PySCF 2.15.1. Those are in def2-TZVP. The level with the largest share (96%) of the orbital that ωB97X-D3(BJ)'s ion lacks is moved to ωB97M-V's vertical ionisation energy, as is any that lies above that, and the others keep Hartree–Fock's energies, which are often too deep. The rates depend strongly on those levels, so they're rougher than the peak. It's the total over all the ions that a collision gives, but leaves out excitation followed by autoionisation. Orbitals of like energies are listed together. Atoms beyond Ne have that basis uncontracted, and SBKJC core potentials, after Huo and Kim (Chem. Phys. Lett. 319, 576). Ionisation from those cores is left out.", "on_G₀W₀'s_levels": "The same sum, on ωB97X-D3(BJ)'s orbitals in that basis, with their binding energies from PySCF's G₀W₀ (density-fitted, by analytic continuation), and with no level moved. Each estimates a band of the photoelectron spectrum, without spin–orbit coupling, though beyond about 20 eV a real band often breaks up into satellites. Levels that DFT puts deeper than 40 eV only keep DFT's energies, and are marked so. A level's make-up is Löwdin's, in the free atoms' orbitals.", "dipole_and_polarisability": "ωB97M-V without its VV10 term, in PySCF, with all electrons in x2c-TZVPPall and diffuse functions. The polarisability is the electronic part alone, from the dipole in small static fields."}, "checks_against_measurements": ["On 13 measured peak cross sections of main-group molecules (etchants, CO2 and halides of Si, Ga, Ge and Sn), BEB on Hartree–Fock's levels is off by a mean of 1.54 Å² (20.6%), and it misses the limits that were set beforehand (20% in values, 50% in their differences, and 85% of those with the right sign). Its mean signed error is -9.8%, and its largest is 3.71 Å². Its differences between related molecules are 38% off, and 10 of the 11 that are clearly not zero have the right sign. On those 13, BEB on G₀W₀'s levels is off by 22.7%, and misses the limits too. On 7 more (alcohols, oxides of nitrogen and C2H2), which are too few to judge, the two are off by 12.5% and 20.6%, or 16.1% and 19.5% with a rough value for SiMe4.", "The rates, and the cross sections away from the peak, aren't checked.", "On 240 measured photoelectron bands up to 20 eV, of 50 small closed-shell molecules with no metal (matched in order), G₀W₀ is off by a mean of 0.24 eV (1.6%) and at most 1.0 eV, which passes the limit of 3% that was set beforehand. On 58 measured first bands of closed shells, many with heavy atoms, G₀W₀ is off by a mean of 0.15 eV (1.3%) and at most 0.5 eV, which passes the limit of 3% that was set beforehand. Radicals' aren't checked.", "On 16 measured polarisabilities (of hydrides, halides, three metallocenes and OsO4), ωB97M-V is off by a mean of 0.31 Å³ (3.6%), which passes the limit of 6% that was set beforehand, as do its trends. It had no case like this one, so this counts as unchecked."], "vertical_ionisation_energy_eV": {"ωB97M-V": 8.86, "PBE0-D3(BJ)": 8.5, "r²SCAN-D4": 8.25, "B2GP-PLYP-D3(BJ)": 8.75}, "Hartree–Fock_orbitals_[binding_eV,kinetic_eV,electrons]": [[9.9, 27.8, 6, "moved to the ionisation energy"], [13.1, 27.9, 4], [13.2, 27.2, 4], [13.5, 26.4, 2], [13.7, 31.8, 4], [14.0, 30.4, 4], [15.3, 25.6, 6], [15.8, 25.2, 2], [16.4, 22.8, 6], [16.9, 19.7, 2], [22.3, 33.0, 6], [22.8, 31.1, 2], [27.4, 33.9, 8], [305.1, 435.9, 16]], "BEB_cross_section_Å²": {"10 eV": 0.661, "12 eV": 1.83, "15 eV": 4.21, "20 eV": 10.3, "30 eV": 19.0, "50 eV": 25.9, "70 eV": 27.1, "100 eV": 26.0, "200 eV": 20.2, "500 eV": 11.6, "1000 eV": 6.97}, "its_peak": {"eV": 70, "Å²": 27.1}, "BEB_rate_coefficient_for_Maxwellian_electrons_m³_per_s": {"kT = 2 eV": {"value": 9.4e-16, "with_the_methods'_highest_and_lowest_ionisation_energies": [9.4e-16, 1.4e-15]}, "kT = 3 eV": {"value": 6.5e-15, "with_the_methods'_highest_and_lowest_ionisation_energies": [6.5e-15, 8.3e-15]}, "kT = 5 eV": {"value": 3.9e-14, "with_the_methods'_highest_and_lowest_ionisation_energies": [3.9e-14, 4.4e-14]}, "kT = 10 eV": {"value": 1.9e-13, "with_the_methods'_highest_and_lowest_ionisation_energies": [1.9e-13, 2.1e-13]}}, "on_G₀W₀'s_levels": {"G₀W₀_levels_[binding_eV,kinetic_eV,electrons,make-up]": [[9.3, 28.7, 6, "67% C 2p"], [12.3, 28.5, 4, "52% C 2p, 46% H 1s"], [12.5, 27.7, 4, "51% C 2p, 47% H 1s"], [12.7, 32.5, 4, "75% C 2p, 22% H 1s"], [12.8, 27.3, 2, "56% C 2p, 35% H 1s"], [13.1, 30.8, 4, "75% C 2p"], [14.4, 26.2, 6, "67% C 2p, 29% H 1s"], [14.7, 25.8, 2, "65% C 2p, 32% H 1s"], [15.3, 23.0, 6, "65% C 2p, 30% H 1s"], [15.5, 20.0, 2, "64% C 2p"], [19.9, 33.9, 6, "39% C 2s, 36% H 1s"], [20.2, 31.4, 2, "37% C 2s, 32% H 1s"], [23.8, 34.6, 8, "60% C 2s, 29% H 1s"], [279.2, 435.5, 16, "99% C 1s", "DFT's"]], "BEB_cross_section_Å²": {"10 eV": 0.335, "12 eV": 1.36, "15 eV": 4.51, "20 eV": 11.5, "30 eV": 21.2, "50 eV": 28.3, "70 eV": 29.4, "100 eV": 28.1, "200 eV": 21.7, "500 eV": 12.4, "1000 eV": 7.44}, "its_peak": {"eV": 68, "Å²": 29.4}, "BEB_rate_coefficient_for_Maxwellian_electrons_m³_per_s": {"kT = 2 eV": 8.2e-16, "kT = 3 eV": 6.5e-15, "kT = 5 eV": 4.2e-14, "kT = 10 eV": 2.1e-13}, "agreement": "Its first level, at 9.30 eV, is 4% above ωB97M-V's vertical ionisation energy without its spin–orbit shift. Its peak is 9% above that on Hartree–Fock's levels, and its rate at kT = 3 eV is 1% below theirs."}, "in_ωB97M-V": {"dipole_moment_D": 0.01, "mean_polarisability_Å³": 20.9}, "atoms_in_ωB97X-D3(BJ)_Å": "Sn 0.000 0.000 0.000; C -1.054 2.871 -0.142; C -1.414 1.529 0.502; H -0.060 3.221 0.184; H -1.778 3.666 0.108; H -1.022 2.795 -1.242; H -2.416 1.200 0.182; H -1.457 1.622 1.600; C -1.343 -0.356 -2.732; C 0.057 -0.177 -2.135; H -1.839 -1.258 -2.334; H -1.995 0.500 -2.493; H -1.321 -0.454 -3.830; H 0.706 -1.028 -2.400; H 0.544 0.722 -2.549; C 0.532 -2.945 0.665; C -0.559 -1.885 0.852; H 1.477 -2.638 1.143; H 0.752 -3.114 -0.403; H 0.248 -3.919 1.097; H -0.777 -1.736 1.922; H -1.504 -2.213 0.389; C 1.904 0.625 2.316; C 1.917 0.545 0.786; H 1.623 -0.342 2.767; H 2.888 0.904 2.730; H 1.176 1.371 2.675; H 2.215 1.512 0.348; H 2.661 -0.191 0.440", "run_times": ["ωB97X-D3(BJ) relaxations of a neutral species, with its vibrations, and its single points in four functionals and with spin–orbit coupling, and its ions at that structure, its Hartree–Fock orbitals and its dipole in small fields, in PySCF (29 atoms): 1,446 s on 16 vCPUs (AMD EPYC).", "ωB97X-D3(BJ) single points of a neutral and its cation, with the neutral's Hartree–Fock orbitals and G0W0 levels, in PySCF (29 atoms): 288 s on 16 vCPUs (AMD EPYC)."]}